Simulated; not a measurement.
{"formula": "Mg2Hf3Ag2", "space_group": "Cmmm", "property": "orbital make-up of the electronic states", "method": {"name": "r²SCAN, with Löwdin's projections of the states", "program": "our DFT code", "known_error": "In our tests on 61 crystals, our DFT code and VASP agreed within 0.05 eV on a centre and 1 point on a share nine times in ten, but another choice of orbitals often changes a share by 10 to 60% of itself, and typically moves a centre by 0.1 eV, or by 0.3 for an early metal's d and 0.7 for a metal's p."}, "notes": ["Our DFT code projects the states on free atoms' orbitals, made orthogonal by Löwdin's method, and our own script averages over energy, so counts and shares are approximate.", "A shell's centre is the mean energy of the middle 80% of its filled states, over all its element's atoms, and its marks are the means around their 10% and 90% points. Its count includes its share of the bonds, so a formally empty shell has one too.", "Energies are from the Fermi level, and states are counted down to −12 eV, or −17 for Hf 5d. A shell may have gaps between its marks, so its centre is a mean and needn't be a level. Weight in a distant band can pull a mark far out, and the centre too.", "Densities of states are of both spins, and are converged to about 5%, except beside narrow peaks and in dips. Those at the Fermi level are averaged over about 0.1 eV, so beside a steep edge they take in its tail.", "The rest of the states lies in shells that aren't named, such as most elements' outer s, or in no orbital, as between the atoms. Most metals' empty p shells aren't projected on, so their neighbours' counts and shares take in part of that weight.", "These states are calculated without spin–orbit coupling, which would split Hf 5d."], "structure": {"cell": {"a": 3.253, "b": 27.925, "c": 3.213}, "sites": [["Mg", "4i", 0, 0.2023, 0], ["Hf", "2c", 0.5, 0, 0.5], ["Hf", "4i", 0, 0.0749, 0], ["Ag", "4j", 0, 0.3578, 0.5]], "relaxed_in": "r²SCAN", "starting_structure": "a calculated one from the Alexandria database"}, "values": {"filled_shells": {"Hf 5d": {"electrons_per_atom": 3.1, "centre_eV": -1.6, "lower_mark_eV": -4.2, "upper_mark_eV": -0.3}, "Ag 4d": {"electrons_per_atom": 9.8, "centre_eV": -5.56, "lower_mark_eV": -6.1, "upper_mark_eV": -4.7}}, "states_at_the_fermi_level_per_eV_per_atom": 0.7, "mean_states_per_eV_per_atom_in_ranges_from_the_fermi_level": {"−1.5 to 0 eV": 0.69, "−0.3 to 0 eV": 0.63, "0 to 0.3 eV": 0.72, "0 to 1.5 eV": 0.59}, "shares_at_the_fermi_level_percent": {"Hf 5d": 64, "Ag 4d": 2, "the rest": 34}, "states_at_the_fermi_level_per_eV_per_atom_of_its_element": {"Hf 5d": 1.05, "Ag 4d": 0.039}}, "ground_state": {"method": "r²SCAN", "program": "our DFT code", "energy_above_hull_meV_per_atom": 91, "magnetic_order": "none"}, "notes_on_the_results": {"notes": ["Within 1.5 eV of the Fermi level the density of states, per eV and atom and averaged over about 0.1 eV, is highest (1.01) at the upper end of that range. Within 1.5 eV of the Fermi level it is lowest (0.42) at +1.10 eV."]}, "run_times": {"this_property": ["Our DFT code, r²SCAN single point with density of states (7 atoms, 11×11×11 k-mesh, 20×20×20 k-mesh for the density of states): 67 s on 16 vCPUs (AMD EPYC)."]}}